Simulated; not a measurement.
{"formula": "RbCaFe4As4", "space_group": "P4/mmm", "property": "magnetic ground state among collinear orders", "method": {"name": "r²SCAN", "program": "dft", "known_error": "On metals of V to Ni other than oxides and halides in our tests, it told rightly whether a magnet has a net moment or is an antiferromagnet in 82 of 96, made strong magnets' net moments 14% too large on average, and gave moments to 13 of 22 that have no magnetic order. Its competing phases and elements may have used one too. Put on one zero, their energies agreed within 0.13 meV per atom in nine of ten, but about one magnetic run in fifty ended in another state."}, "notes": ["The moments are spins alone, and a site's is that within a sphere whose radius is about 0.4 of its atom's shortest bond.", "r²SCAN puts the magnetic metals Cr, Fe and Co too low in energy beside many of their compounds, so one that has been made can seem unstable, most of all where that element is among its competing phases.", "In square sheets of Fe in tetrahedra, r²SCAN gives moments that are too large, and often a gap. Real crystals with such sheets are mostly metals, with smaller moments or, as in FeSe and LiFeAs, no magnetic order.", "r²SCAN can give a metal moments that are too large, or that the real one lacks, and can choose the wrong order."], "caution": "Some of these results are doubtful; see the notes after them.", "values": {"magnetic_order": "antiferromagnetic", "kind_of_order_is_decided_in_this_method": true, "net_moment_μB_per_formula_unit": 0.0, "site_moments_μB": {"Fe": [2.85, -2.85]}, "list_of_orders": [{"order": "the ground state's order (spins opposed in half of the Fe–Fe pairs at 2.77 Å, all at 6.14 Å, half at 6.18 Å, none at 7.28 Å and all at 7.33 Å)", "energy_meV_per_magnetic_atom": -209}, {"order": "spins opposed in half of the Fe–Fe pairs at 2.77 Å, all at 6.14 Å, half at 6.18 Å, none at 7.28 Å and none at 7.33 Å", "energy_meV_per_magnetic_atom": -209}, {"order": "spins opposed in all of the Fe–Fe pairs at 2.77 Å, all at 6.14 Å, all at 6.18 Å, all at 7.28 Å and all at 7.33 Å", "energy_meV_per_magnetic_atom": -122}, {"order": "spins opposed in all of the Fe–Fe pairs at 2.77 Å, none at 6.14 Å, all at 6.18 Å, none at 7.28 Å and none at 7.33 Å", "energy_meV_per_magnetic_atom": -102}, {"order": "parallel spins", "energy_meV_per_magnetic_atom": 0}]}, "structure": {"cell": {"a": 3.911, "c": 13.468}, "sites": [["Rb", "1a", 0, 0, 0], ["Ca", "1d", 0.5, 0.5, 0.5], ["Fe", "4i", 0, 0.5, 0.272], ["As", "2g", 0, 0, 0.3804], ["As", "2h", 0.5, 0.5, 0.1669]], "relaxed_in": "r²SCAN", "starting_structure": "a calculated one from the Materials Project"}, "ground_state": {"method": "r²SCAN", "program": "dft", "energy_above_hull_meV_per_atom": 25}, "notes_on_the_results": {"notes": ["By their coarse meshes of k-points, the list's energies can be several meV off.", "Spins are opposed in half of the Fe–Fe pairs at 2.77 Å and in all at 3.91 Å.", "This is the lowest state found from 27 collinear starts. The list's distances and energies, per Fe, are from rougher runs with fewer k-points, on one structure close to the final one. With the two compared states relaxed and with the full k-points, this state lies 163 meV per Fe below parallel spins. The list leaves out further states, from −1.4 up.", "In its magnetic order, a distortion strains the crystal by up to 1.7%, which is averaged out in the structure that is given."]}}